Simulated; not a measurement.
{"formula": "Sc6ZrSn", "space_group": "P4/mmm", "property": "plasma frequency and Fermi velocity", "method": {"name": "r²SCAN", "program": "The DFT code and BoltzTraP2 26.3.1", "known_error": "In our tests on 28 metals, its plasma frequencies missed the measured ones by 13% in the median and were mostly too high, most of all in the magnets Fe and FeSn, at 1.7 and 2.6 times the measured."}, "notes": ["BoltzTraP2 interpolated the bands from 186 irreducible k-points. The sums over the Fermi surface are at 300 K, without spin–orbit coupling. The plasma frequency is Drude's, unscreened. All electrons are taken to have one mean free path λ, which isn't calculated. Correlations that make electrons heavier are left out.", "These are the figures of the magnetic order that is given, and can change much with that order."], "caution": "The crystal's structure or ground state is in some doubt; see the notes after the results.", "values": {"plasma_frequency_eV": 1.95, "rms_fermi_velocity_1e5_m_per_s": 2.13, "resistivity_times_mean_free_path_1e-16_ohm_m2": 31.2, "lowest_plasma_frequency_eV": 1.54, "highest_plasma_frequency_eV": 2.58, "resistivity_times_mean_free_path_along_best_axis_1e-16_ohm_m2": 20.3, "resistivity_times_mean_free_path_along_worst_axis_1e-16_ohm_m2": 42.6}, "structure": {"cell": {"a": 6.537, "c": 4.468}, "sites": [["Sc", "2e", 0, 0.5, 0.5], ["Sc", "4j", 0.2446, 0.2446, 0], ["Zr", "1b", 0, 0, 0.5], ["Sn", "1d", 0.5, 0.5, 0.5]], "relaxed_in": "r²SCAN", "starting_structure": "a calculated one from the Alexandria database"}, "ground_state": {"method": "r²SCAN", "program": "dft", "energy_above_hull_meV_per_atom": 95, "magnetic_order": "antiferromagnetic"}, "notes_on_the_results": {"notes": ["The plasma frequency is 1.54 eV in the ab plane and 2.58 along c, with a root mean square of 1.95. On their own k-mesh, these sums have 0.76 states per eV and atom at the Fermi level.", "The resistivity times λ is 42.6 × 10⁻¹⁶ Ω m² in the ab plane and 20.3 along c, with a harmonic mean of 31.2.", "The remaining notes are on the crystal's structure and ground state.", "DFT often gives a metal weak moments that the real one lacks, so this one's may not be real.", "In its magnetic order, a distortion strains the crystal by up to 2.5% and shifts atoms by up to 0.03 Å, which is averaged out in the structure that is given."]}, "run_times": {"this_property": ["r²SCAN single point with band energies, 3 runs (8 atoms, 512 k-points, spin-polarised): from 44 s (bands at 186 k-points) to 55 s (bands at 320 k-points) on 16 vCPUs (AMD EPYC), summing to 2.5 min.", "BoltzTraP2, band interpolation and Boltzmann transport, 2 runs (8 atoms, 18 bands): 5 s (72 irreducible k-points) and 5 s (186 irreducible k-points) on 4 vCPUs (AMD EPYC).", "Together these used 40 vCPU-minutes."]}}